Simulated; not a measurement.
{"formula": "La2Fe2O5S2", "space_group": "C2/m", "property": "altermagnetism and spin splitting", "method": {"name": "r²SCAN", "program": "dft", "known_error": "Its classing of a given order agreed with a second analysis for all 137 antiferromagnets in our tests, so it is as sure as the calculated order and structure."}, "notes": ["The remaining notes are on the crystal's structure and ground state.", "r²SCAN can choose the wrong magnetic order, or give one to a crystal that really has none."], "caution": "The crystal's structure or ground state is in some doubt; see the notes after the results.", "structure": {"cell": {"a": 5.545, "b": 5.571, "c": 12.201, "beta": 94.72}, "sites": [["La", "4i", 0.4374, 0, 0.6955], ["Fe", "4i", 0.0287, 0, 0.1442], ["O", "2a", 0, 0, 0], ["O", "8j", 0.2129, 0.2523, 0.8013], ["S", "4i", 0.0797, 0, 0.4257]], "relaxed_in": "r²SCAN", "starting_structure": "a calculated one from the Alexandria database"}, "values": {"is_altermagnet": false, "largest_spin_moment_within_a_sphere_μB": 3.48}, "ground_state": {"method": "r²SCAN", "program": "dft", "energy_above_hull_meV_per_atom": 166, "magnetic_order": "antiferromagnetic"}, "notes_on_the_results": {"notes": ["In the calculated order, spins are opposed in all of the Fe–Fe pairs at 3.51 Å and in all at 3.93 Å. The real crystal's pattern can be another.", "It isn't an altermagnet, since a translation takes one spin's atoms to the other's, which makes the two spins' bands the same at every k-point. None of the orders that were searched is one.", "The remaining notes are on the crystal's structure and ground state.", "Without a U, the gap in r²SCAN of a compound with moments on an open d shell can be several times too narrow."]}}